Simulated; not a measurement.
{"formula": "Sr4Fe3WO12", "space_group": "P4/mmm", "property": "effective masses", "method": {"name": "r²SCAN+U without spin–orbit coupling or phonons, as the bare bands' conductivity masses, averaged over each edge's carriers at 300 K", "program": "The DFT code and BoltzTraP2 26.3.1", "known_error": "We have no test on magnets, whose masses depend strongly on the functional and the U."}, "notes": ["A carrier's mass is the harmonic mean over directions.", "The distance to the next band is the least at one k-point, among the states within 0.1 eV of the edge.", "A density-of-states mass is that of one band with both spins which would hold as many carriers.", "Spin–orbit coupling on its heavy atoms can change the masses markedly.", "The moments are held in their order, which a real crystal may have lost at 300 K. Another order, even of nearly the same energy, can halve or double a heavy mass.", "The calculated cell is nearly 4 copies of a smaller one. That folds the bands, so the next band can be the same one, brought from another wavevector.", "These masses can depend strongly on the U, and with the same U two codes differed by a quarter in one of our tests. Real carriers in such a crystal may hop as small polarons, which are left out.", "The remaining notes are on the crystal's structure and ground state.", "In our tests on oxides, the gap in r²SCAN with a U missed measured ones by 0.5 eV on average, and was about as often too wide as too narrow.", "r²SCAN+U can choose the wrong magnetic order, or give one to a crystal that really has none."], "caution": "Some of these results are doubtful; see the notes after them.", "structure": {"cell": {"a": 5.522, "c": 7.943}, "sites": [["Sr", "4i", 0, 0.5, 0.2348], ["Fe", "1a", 0, 0, 0], ["Fe", "1b", 0, 0, 0.5], ["Fe", "1c", 0.5, 0.5, 0], ["W", "1d", 0.5, 0.5, 0.5], ["O", "2g", 0, 0, 0.2472], ["O", "2h", 0.5, 0.5, 0.2604], ["O", "4j", 0.2577, 0.2577, 0], ["O", "4k", 0.2563, 0.2563, 0.5]], "relaxed_in": "r²SCAN+U (U = 2.5 eV on Fe and 3 eV on W)", "starting_structure": "a guess, made by putting other elements into another crystal's structure, and relaxing or resizing it with learned potentials"}, "values": {"electron_mass_mₑ": 0.95, "electron_masses_by_direction_mₑ": {"in the ab plane": 2.3, "along c": 0.44}, "electron_density_of_states_mass_mₑ": 1.4, "effective_density_of_conduction_states_at_300_K_per_cm3": 4e+19, "distance_to_the_next_conduction_band_of_its_spin_eV": 1.81, "distance_to_the_conduction_bottom_of_the_other_spin_eV": 0.92, "hole_mass_mₑ": 0.8, "hole_masses_by_direction_mₑ": {"in the ab plane": 2.3, "along c": 0.35}, "hole_density_of_states_mass_mₑ": 2.6, "effective_density_of_valence_states_at_300_K_per_cm3": 1.1e+20, "distance_to_the_next_valence_band_of_its_spin_eV": 0.2, "distance_to_the_valence_top_of_the_other_spin_eV": 0.27}, "ground_state": {"method": "r²SCAN+U", "program": "dft", "energy_above_hull_meV_per_atom": 3, "magnetic_order": "ferrimagnetic"}, "notes_on_the_results": {"notes": ["The gap of these bands, 0.34 eV, is well under HSE06's, 0.98, but HSE06 can overstate the gaps of such compounds, so either may be the nearer.", "The real crystal may be a metal, without these band edges."]}, "run_times": {"this_property": ["r²SCAN+U single point with band energies, 6 runs (20 atoms, 192 k-points, spin-polarised): from 15 s (bands at 32 k-points) to 52 s (bands at 320 k-points) on 16 vCPUs (AMD EPYC), summing to 3.4 min.", "BoltzTraP2, band interpolation and Boltzmann transport (20 atoms, 4 bands, 666 irreducible k-points): 16 s on 4 vCPUs (AMD EPYC).", "Together these used 55 vCPU-minutes."]}}